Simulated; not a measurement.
{"formula": "Yb5Pb3", "space_group": "P6_3/mcm", "property": "relaxed structure and formation energy", "method": {"name": "r²SCAN", "program": "our DFT code", "known_error": "On alloys and other crystals with few anions or none in our tests, it missed measured formation enthalpies by 0.05 eV per atom and volumes by 1.5% on average. Its competing phases and elements may have used any of our builds. Put on one zero, their energies agreed within 0.13 meV per atom in nine of ten, but about one magnetic run in fifty ended in another state."}, "notes": ["The values with spin–orbit coupling rest on a further run, with no atom moved and the spins started along c. All the others leave it out. In our tests on six compounds, our DFT code and VASP differed by 0.01 eV per atom on average in the coupling's effect on the formation energy.", "The hull is built from a list of measured and predicted phases of these elements, in the same method. Most of those were relaxed by a learned potential and then loosely by DFT, which in a few left the potential's cell as it was.", "Without spin–orbit coupling, which lowers free atoms of Tl, Pb, Bi and Po, the cohesive energy is too high.", "The states at the Fermi level are averaged over about 0.1 eV.", "A label such as Yb1 counts that element's sites, in the structure's order.", "The formation energy is relative to fcc Yb and fcc Pb.", "r²SCAN binds trivalent Yb too weakly, by about 0.6 eV for each Yb atom beyond its usual error, and divalent YbCl₂ by 0.4, in our tests against measurement. It also puts Yb's filled 4f levels too high, which narrows the gap of a compound of divalent Yb or closes it."], "caution": "Some of these results are doubtful; see the notes after them.", "values": {"formation_energy_eV_per_atom": -0.652, "energy_above_hull_meV_per_atom": 0, "cohesive_energy_eV_per_atom": 2.97, "band_gap_eV": 0.0, "states_at_fermi_level_per_eV_per_atom": 2.32, "unenhanced_sommerfeld_coefficient_mJ_per_K2_per_mol_of_atoms": 5.46, "density_g_per_cm3": 9.89, "volume_Å3_per_atom": 31.2, "magnetic_order": "ferromagnetic", "kind_of_order_is_decided_in_this_method": false, "net_moment_μB_per_formula_unit": 1.25, "formation_energy_with_spin_orbit_eV_per_atom": -0.691, "band_gap_with_spin_orbit_eV": 0.0, "states_at_fermi_level_with_spin_orbit_per_eV_per_atom": 5.83, "dimensions_of_bonding": 3, "is_polar": false, "nearest_neighbours_Å": {"Yb–Pb": 3.11}, "neighbours": {"Yb1": "6 Pb at 3.35 Å and 8 Yb (2 at 3.41 and 6 at 3.78 Å)", "Yb2": "5 Pb (2 at 3.11, 1 at 3.20 and 2 at 3.54 Å) and 4 Yb at 3.78 Å", "Pb": "9 Yb at 3.11 to 3.54 Å"}, "lowest_mixture_of_other_formulas": [{"formula": "Yb2Pb", "space_group": "Pnma", "share_of_atoms": 0.625, "formation_energy_eV_per_atom": -0.639, "structure_is_from": "the Materials Project"}, {"formula": "Yb5Pb4", "space_group": "Pnma", "share_of_atoms": 0.375, "formation_energy_eV_per_atom": -0.671, "structure_is_by_analogy": true}], "energy_above_that_mixture_meV_per_atom": -1}, "measured": ["Measured at an unlisted temperature: a = 9.325 Å and c = 6.929 Å (Transactions of the Metallurgical Society of AIME 239, 781, 1967; COD 1522505). The relaxed volume is 4.3% smaller. In the measured cell, the relaxed fractional coordinates put the farthest atom 0.39 Å from its measured place. One Yb atom's 2 nearest Yb in the measured crystal lie at a mean of 3.75 Å, and in the relaxed one the same atoms lie at a mean of 4.37 Å. One Yb atom's 5 nearest Pb in the measured crystal lie at a mean of 3.49 Å, and in the relaxed one the same atoms lie at a mean of 3.30 Å. Either the calculation or the measurement may be at fault, since published coordinates are often much less sure than the cell.", "Measured: formation enthalpy -462 kJ/mol (298 K, Knudsen effusion mass spectrometry).", "Measured: volume 32.61 Å³/atom (diffraction)."], "structure": {"cell": {"a": 9.199, "c": 6.812}, "sites": [["Yb", "4d", "1/3", "2/3", 0], ["Yb", "6g", 0.2742, 0, 0.25], ["Pb", "6g", 0.6223, 0, 0.25]], "relaxed_in": "r²SCAN", "before_relaxation": {"source": "a measured one from the Crystallography Open Database", "space_group": "P6_3/mcm", "cell": {"a": 9.325, "c": 6.929}, "sites": [["Yb", "4d", "1/3", "2/3", 0], ["Yb", "6g", 0.232, 0, 0.25], ["Pb", "6g", 0.605, 0, 0.25]]}}, "notes_on_the_results": {"notes": ["DFT reaches this structure both by itself and after a learned potential has taken the relaxation's first steps. No distortion of lower symmetry was looked for, except any that an order of spins or orbitals brings, so the crystal may be unstable against one.", "Learned potentials relaxed some other structures of this formula and put them higher, and DFT didn't calculate them, so one may still be lower. The nearest is in space group I4/mcm, and is estimated to lie about 30 meV per atom higher.", "The relaxed crystal is itself among the listed phases, one from the Materials Project, and the Materials Project or the COD lists a sample in its space group.", "The magnetic order is undecided, since the lowest states are too close to rank with confidence. DFT often gives a metal weak moments that the real one lacks, so this one's may not be real.", "Spin–orbit coupling's change in the states at the Fermi level is so large that it may come from a sharp peak in the density of states, and is then unreliable."]}, "run_times": {"relaxation_and_ground_state": ["Our DFT code, r²SCAN single point, 3 runs (16 atoms): from 20 s (150 k-points, light settings) to 91 s (36 k-points, spin-polarised) on 4 vCPUs (AMD EPYC), summing to 3.0 min.", "Our DFT code, r²SCAN single point, 27 runs: from 16 s (16 atoms, 288 k-points) to 9.0 min (32 atoms, 144 k-points, spin-polarised) on 16 vCPUs (AMD EPYC), summing to 72 min.", "Our DFT code, r²SCAN relaxation, 2 runs (16 atoms, spin-polarised, 7 steps): 8.5 min (96 k-points) and 12 min (36 k-points) on 16 vCPUs (AMD EPYC).", "Our DFT code, r²SCAN single point, 19 runs (16 atoms, spin-polarised, light settings): from 78 s to 43 min (both of those: 150 k-points) on 16 vCPUs (AMD EPYC), summing to 6.0 h.", "Our DFT code, r²SCAN single point, 10 runs (16 atoms, spin-polarised): from 6.6 min to 27 min (both of those: 288 k-points) on 32 vCPUs, summing to 3.2 h.", "Our DFT code, r²SCAN single point, with its SCF unconverged, 9 runs (16 atoms, spin-polarised): from 9.7 min to 16 min (both of those: 150 k-points, light settings) on 16 vCPUs (AMD EPYC), summing to 1.9 h.", "Our DFT code, r²SCAN single point with band energies (16 atoms, 288 k-points, bands at 68 k-points, spin-polarised): 8.8 min on 32 vCPUs (AMD EPYC).", "Our DFT code, r²SCAN single point with density of states (16 atoms, 80 k-points, 640-point k-mesh for the density of states, spin-polarised): 4.5 min on 16 vCPUs (AMD EPYC).", "Our DFT code, r²SCAN+SOC single point with density of states (16 atoms, 80 k-points, 640-point k-mesh for the density of states): 2.1 min on 16 vCPUs (AMD EPYC).", "Together these used 260 vCPU-hours."]}}